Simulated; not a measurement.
{"formula": "HfZrO4", "space_group": "P-4m2", "property": "band gap", "method": {"name": "HSE06, without phonons or spin–orbit coupling, but for the values that name the coupling", "program": "dft"}, "notes": ["The change that spin–orbit coupling makes to the gap is from HSE06 made self-consistent with it."], "structure": {"cell": {"a": 3.589, "c": 5.215}, "sites": [["Hf", "1a", 0, 0, 0], ["Zr", "1c", 0.5, 0.5, 0.5], ["O", "2g", 0, 0.5, 0.1951], ["O", "2g", 0, 0.5, 0.6979]], "relaxed_in": "r²SCAN", "starting_structure": "an ordered model of a disordered alloy, made by putting other elements into a structure from the Materials Project or the Crystallography Open Database and relaxing it with the learned potential PET-OMat"}, "values": {"band_gap_eV": 5.96, "gap_type": "indirect", "valence_top_at": "Z", "conduction_bottom_at": "Γ", "least_direct_gap_eV": 6.04, "least_direct_gap_at": "Γ", "band_gap_with_spin_orbit_eV": 5.96, "least_direct_gap_with_spin_orbit_eV": 6.04}, "ground_state": {"method": "r²SCAN", "program": "dft", "energy_above_hull_meV_per_atom": 38, "band_gap_eV": 4.85, "band_gap_with_spin_orbit_eV": 4.84, "magnetic_order": "none"}, "notes_on_the_results": {"on_the_method": {"known_error": "In our tests on crystals other than halides to which it gave 4 to 6 eV, HSE06 missed 14 measured band gaps by 0.4 eV on average, nearly always too narrow, and 28 edges of absorption by as much, either way."}}, "run_times": {"this_property": ["HSE06 single point with band energies, 2 runs (6 atoms): 8 s (72 k-points, bands at 3 k-points) and 9 s (64 k-points, bands at 1 k-point) on 16 vCPUs (AMD EPYC).", "HSE06+SOC single point with band energies (6 atoms, 64 k-points, bands at 1 k-point): 35 s on 16 vCPUs (AMD EPYC).", "Together these used 14 vCPU-minutes."]}}